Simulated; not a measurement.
{"formula": "GaZr3N2", "space_group": "P6_3/mmc", "property": "electric field gradients and quadrupole couplings", "method": {"name": "r²SCAN", "program": "dft", "known_error": "In our tests on 74 crystals, 83 quadrupole couplings of various elements lay typically 10% from the measured ones, and within 25% four times in five, though small ones can be far off."}, "notes": ["The gradients are for atoms at rest. Vzz is the tensor's principal value of largest size. A coupling is the size of eQVzz/h, for the isotope's tabulated quadrupole moment Q (Stone, IAEA, INDC(NDS)-0833, 2021). A site's number counts its element's sites in the structure's order."], "caution": "Some of these results are doubtful; see the notes after them.", "structure": {"cell": {"a": 3.24, "c": 19.42}, "sites": [["Ga", "2b", 0, 0, 0.25], ["Zr", "2a", 0, 0, 0], ["Zr", "4f", "1/3", "2/3", 0.1355], ["N", "4f", "1/3", "2/3", 0.5675]], "relaxed_in": "r²SCAN", "starting_structure": "a calculated one from the Open Quantum Materials Database"}, "values": {"sites": {"Ga": {"Vzz_1e21_V_per_m2": -15.6, "asymmetry": 0.0, "Vzz_axis": "along c", "isotope": "69Ga", "quadrupole_coupling_size_MHz": 64.5, "highest_NQR_line_MHz": 32.3}, "Zr1": {"Vzz_1e21_V_per_m2": -0.42, "asymmetry": 0.0, "isotope": "91Zr", "quadrupole_coupling_size_MHz": 1.79, "highest_NQR_line_MHz": 0.538}, "Zr2": {"Vzz_1e21_V_per_m2": 2.12, "asymmetry": 0.0, "isotope": "91Zr", "quadrupole_coupling_size_MHz": 9.01, "highest_NQR_line_MHz": 2.7}, "N": {"Vzz_1e21_V_per_m2": -0.3, "asymmetry": 0.0, "isotope": "14N", "quadrupole_coupling_size_MHz": 0.149, "highest_NQR_line_MHz": 0.112}}}, "ground_state": {"method": "r²SCAN", "program": "dft", "energy_above_hull_meV_per_atom": 65, "magnetic_order": "none"}, "notes_on_the_results": {"notes": ["By Löwdin's projections, Ga's p orbital along the axis of Vzz holds 1.05 electrons, and the two across it 0.64 each on average. These counts move charge from anions to cations, so they compare only between sites with like neighbours, and to about 0.03 electron. In our tests such counts followed large changes of a gradient, but not always those of about 10%.", "At Zr1, Zr2 and N, a coarser mesh of k-points may change the gradient by up to a quarter, or by 0.04 × 10²¹ V/m² where it is small."]}, "run_times": {"this_property": ["r²SCAN single point with electric field gradients (12 atoms, 1,600 k-points): 10 s on 16 vCPUs (AMD EPYC).", "r²SCAN single point with electric field gradients (12 atoms, 675 k-points): 12 s on 4 vCPUs (AMD EPYC).", "r²SCAN single point (12 atoms, 675 k-points): 12 s on 4 vCPUs (AMD EPYC).", "Together these used 4.3 vCPU-minutes."]}}